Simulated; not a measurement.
{"formula": "AgZnAl2", "space_group": "P4mm", "property": "orbital make-up of the electronic states", "method": {"name": "r²SCAN, with Löwdin's projections of the states", "program": "our DFT code", "known_error": "In our tests on 61 crystals, our DFT code and VASP agreed within 0.05 eV on a centre and 1 point on a share nine times in ten, but another choice of orbitals often changes a share by 10 to 60% of itself, and typically moves a centre by 0.1 eV, or by 0.3 for an early metal's d and 0.7 for a metal's p."}, "notes": ["Our DFT code projects the states on free atoms' orbitals, made orthogonal by Löwdin's method, and our own script averages over energy, so counts and shares are approximate.", "A shell's centre is the mean energy of the middle 80% of its filled states, over all its element's atoms, and its marks are the means around their 10% and 90% points. Its count includes its share of the bonds, so a formally empty shell has one too.", "In our tests against measurement (in arXiv:1505.05245 and arXiv:2007.11150), r²SCAN put the d states of Zn and Cd 1.6 to 3.2 eV too high.", "Energies are from the Fermi level, and states are counted down to −12 eV, or −17 for Zn 3d and Al 3p. A shell may have gaps between its marks, so its centre is a mean and needn't be a level. Weight in a distant band can pull a mark far out, and the centre too.", "Densities of states are of both spins, and are converged to about 5%, except beside narrow peaks and in dips. Those at the Fermi level are averaged over about 0.1 eV, so beside a steep edge they take in its tail."], "caution": "Some of these results are doubtful; see the notes after them.", "values": {"filled_shells": {"Ag 4d": {"electrons_per_atom": 9.8, "centre_eV": -5.6, "lower_mark_eV": -6.9, "upper_mark_eV": -4.3}, "Zn 3d": {"electrons_per_atom": 10.0, "centre_eV": -7.83, "lower_mark_eV": -8.2, "upper_mark_eV": -7.2}, "Al 3p": {"electrons_per_atom": 2.4, "centre_eV": -4.38, "lower_mark_eV": -8.7, "upper_mark_eV": -0.8}}, "states_at_the_fermi_level_per_eV_per_atom": 0.35, "mean_states_per_eV_per_atom_in_ranges_from_the_fermi_level": {"−1.5 to 0 eV": 0.31, "−0.3 to 0 eV": 0.36, "0 to 0.3 eV": 0.33, "0 to 1.5 eV": 0.3}, "shares_at_the_fermi_level_percent": {"Al 3p": 42, "Ag 4d": 4, "Zn 3d": 1, "the rest": 53}, "states_at_the_fermi_level_per_eV_per_atom_of_its_element": {"Ag 4d": 0.059, "Zn 3d": 0.009, "Al 3p": 0.29}}, "structure": {"cell": {"a": 2.815, "c": 8.007}, "sites": [["Ag", "1a", 0, 0, 0], ["Zn", "1b", 0.5, 0.5, 0.2516], ["Al", "1a", 0, 0, 0.4918], ["Al", "1b", 0.5, 0.5, 0.7476]], "relaxed_in": "r²SCAN", "starting_structure": "a calculated one from the Alexandria database"}, "ground_state": {"method": "r²SCAN", "program": "our DFT code", "energy_above_hull_meV_per_atom": 45, "magnetic_order": "none"}, "notes_on_the_results": {"notes": ["Within 1.5 eV of the Fermi level the density of states, per eV and atom and averaged over about 0.1 eV, is highest (0.36) at −0.15 eV. Within 1.5 eV of the Fermi level it is lowest (0.26) at +1.30 eV.", "The rest of the states lies in shells that aren't named, such as most elements' outer s, or in no orbital, as between the atoms. At the Fermi level it is so large that the named shells are a poor description. Most metals' empty p shells aren't projected on, so their neighbours' counts and shares take in part of that weight.", "The remaining notes are on the crystal's structure and ground state.", "Another structure of this formula, one from Alexandria in space group R-3m, lies 15 meV per atom below the crystal."]}, "run_times": {"this_property": ["Our DFT code, r²SCAN single point with density of states (4 atoms, 845 k-points, 4,232-point k-mesh for the density of states): 38 s on 4 vCPUs (Intel Xeon)."]}}